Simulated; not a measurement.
{"formula": "Ca2Pd3Al4Si", "space_group": "P-4m2", "property": "Bader charges", "method": {"name": "r²SCAN, with Bader's analysis of the density", "program": "our DFT code", "known_error": "In our tests on over 100 crystals, our DFT code's and VASP's mean charges of an element differed by 0.01 e in the median, and by about 0.3 e at most, in perchlorates, where our DFT code's match a calculation with all the electrons."}, "notes": ["Sites are numbered by element in the order of the structure's list, and are given only where an element's atoms differ by 0.05 e or more.", "A Bader charge is not an oxidation state: in a salt it's usually smaller, and in an alloy it also counts how the atoms share the space.", "Our own script averages the atoms' charges, and gives any maximum of the density on a bond between two like atoms of a non-metal or metalloid to those atoms.", "Electrons between the atoms, as in an electride, count as an atom's unless the density has a maximum there."], "values": {"mean_charges_e": {"Ca": 1.4, "Pd": -2.39, "Al": 1.48, "Si": -1.54}, "charges_of_unlike_sites_e": {"Pd1": -1.62, "Pd2": -2.78, "Al1": 1.54, "Al2": 1.53, "Al3": 1.42}, "mean_basin_volumes_Å3": {"Ca": 13.9, "Pd": 31.1, "Al": 10.0, "Si": 26.2}}, "structure": {"cell": {"a": 4.166, "c": 10.798}, "sites": [["Ca", "2g", 0, 0.5, 0.2485], ["Pd", "1a", 0, 0, 0], ["Pd", "2g", 0, 0.5, 0.6328], ["Al", "1c", 0.5, 0.5, 0.5], ["Al", "1d", 0, 0, 0.5], ["Al", "2g", 0, 0.5, 0.865], ["Si", "1b", 0.5, 0.5, 0]], "relaxed_in": "r²SCAN", "starting_structure": "a calculated one from the Alexandria database"}, "ground_state": {"method": "r²SCAN", "program": "our DFT code", "energy_above_hull_meV_per_atom": 112, "magnetic_order": "none"}, "run_times": {"this_property": ["Our DFT code, r²SCAN single point with Bader charges (10 atoms, 486 k-points): 37 s on 4 vCPUs (Intel Xeon)."]}}